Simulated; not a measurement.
{"material": "monolayer PbI₂ on Pt(110)", "family": "contacts to monolayer semiconductors", "design": {"channel": "PbI2", "contact": "Pt", "face": "(110)"}, "system": "monolayer PbI₂ on Pt(110)", "channel": "PbI₂", "contact": "Pt", "contact_structure": "fcc", "contact_face": "(110)", "method": "One unstrained sheet on a slab of the contact, relaxed in r²SCAN+rVV10 by our DFT code, with 0.1 eV of Gaussian smearing, from a structure that the learned potential PET-MAD had chosen and relaxed. The Fermi level and the electrostatic potential are from r²SCAN+rVV10 single points in our DFT code. The work of separation is from r²SCAN+rVV10 single points on the whole and its two parts, in our DFT code. The free sheet's HSE06 band edges, from our DFT code, with spin–orbit shifts from HSE06 runs with and without the coupling in our DFT code, are placed by the electrostatic potential at the sheet's innermost atoms. The values are the cells' weighted mean. The sheet can shift the work function even of this contact's underside, so that is taken from a single point on each bare slab, with the contact's atoms left in place, in r²SCAN+rVV10 in our DFT code. The change in the vacuum level is counted from that bare underside too, so it includes any change that the sheet makes by moving the contact's top atoms. The check against measurements used spin–orbit shifts from r²SCAN+rVV10 in VASP, and wasn't repeated with the shifts that are used here.", "check_against_measurements": {"summary": "Against published spectra of 18 monolayers on clean conductors (such as those of Bruix et al.), hole barriers were 0.20 eV off (root mean square, and 0.64 at worst), and the change from one channel to another 0.13 eV off, while three monolayer transistors' electron barriers (Xing et al. and Liu et al.) were 0.16 to 0.63 eV under the calculated ones. The change from one contact to another is much less sure: in those spectra it was 0.23 eV off, no better than predicting no change (0.20), and in devices, mostly of thicker flakes that were calculated as one sheet, it was 0.34 eV off against 0.42, a gain that rests on one laboratory's series, with only 5 of 14 large calculated changes measured at half their size or more. One more measured contact gave no result, as its relaxation didn't settle. A later comparison, with one spectrum each of MoSSe, WSSe, PtTe₂, phosphorene, arsenene and PbI₂ (such as that of Sakano et al.), was worse: their hole barriers were 0.38 eV off (0.73 for phosphorene), and a change of channel 0.41 eV, against 0.73 for predicting none. Beyond those, only the dichalcogenides of Mo and W, PtSe₂, InSe and GaSe were compared. The other properties, the metallic compounds and most of the other contacts weren't.", "properties": {"electron barrier": {"bar": "missed, with an error of 0.23 eV in a change of contact in spectra, against 0.20 for predicting no change, though it met the bar in devices and, over all the spectra, for a change of channel", "least_change_taken_as_resolved": "0.45 eV"}, "hole barrier": {"bar": "missed, with an error of 0.23 eV in a change of contact in spectra, against 0.20 for predicting no change, though it met the bar in devices and, over all the spectra, for a change of channel", "least_change_taken_as_resolved": "0.45 eV"}}, "failed": {"a barrier's change between two contacts, against spectra": "an error in a change of 0.23 eV, against a bar of 0.40 and 0.20 for predicting no change, though it beat that against devices"}}, "limits": "This is an ideal, clean and static contact to an undoped sheet, unlike a metal that is evaporated straight onto one. The free sheet's edges are moved rigidly, which leaves out the contact's screening of the gap and the mixing of their states. Barriers read from transistors can be far lower. Only pure Fe, Co and Ni have spin, and no charge density wave is looked for, though a contact's free top layer can relax into one. A thin slab's work function and the change in its vacuum level swing with its thickness, and the sheet can settle differently on each slab. Here the two slabs' changes are 0.25 eV apart (4.6% of the work function).", "caution": "Some of these results are doubtful; see the notes after them.", "definitions": "The electron barrier is the sheet's conduction edge less the Fermi level, and the hole barrier the Fermi level less its valence edge. The spacing is between the two facing planes of atoms. The work of separation parts the two without letting either relax.", "free_sheet": {"structure": "1T", "lattice_A": [4.556, 4.556], "ionisation_energy_eV": 6.732, "electron_affinity_eV": 4.278}, "values": {"electron_barrier_eV": 0.722, "hole_barrier_eV": 1.732, "work_function_of_slab_underside_eV": 5.428, "vacuum_level_change_on_adding_sheet_eV": -0.6, "rigid_work_of_separation_J_per_m2": 1.352, "spacing_between_outer_planes_A": 2.462}, "cells": [{"contact_thickness": "6 planes", "contact_strains": [0.0052, -0.0151], "area_A2": 107.84, "weight": 0.5, "values": {"electron_barrier_eV": 0.7, "hole_barrier_eV": 1.754, "work_function_of_slab_underside_eV": 5.518, "vacuum_level_change_on_adding_sheet_eV": -0.725, "rigid_work_of_separation_J_per_m2": 1.391, "spacing_between_outer_planes_A": 2.439}, "largest_force_eV_per_A": 0.01, "structure_from_learned_potential": {"cell_A": [[-9.111, 0.0, 0.0], [2.278, -11.836, 0.0], [0.0, 0.0, 27.409]], "symbols": ["I", "Pb", "I", "I", "Pb", "I", "I", "Pb", "I", "I", "Pb", "I", "I", "Pb", "I", "I", "Pb", "I", "Pt", "Pt", "Pt", "Pt", "Pt", "Pt", "Pt", "Pt", "Pt", "Pt", "Pt", "Pt", "Pt", "Pt", "Pt", "Pt", "Pt", "Pt", "Pt", "Pt", "Pt", "Pt", "Pt", "Pt", "Pt", "Pt", "Pt", "Pt", "Pt", "Pt", "Pt", "Pt", "Pt", "Pt", "Pt", "Pt", "Pt", "Pt", "Pt", "Pt", "Pt", "Pt", "Pt", "Pt", "Pt", "Pt", "Pt", "Pt", "Pt", "Pt", "Pt", "Pt", "Pt", "Pt", "Pt", "Pt", "Pt", "Pt", "Pt", "Pt"], "positions_A": [[-10.979, -14.227, 20.382], [-10.953, -11.517, 18.621], [-8.708, -12.826, 16.468], [-13.33, -10.292, 20.215], [-13.404, -7.667, 18.552], [-11.118, -8.996, 16.524], [-6.26, -14.002, 19.996], [-5.648, -11.014, 16.278], [-3.432, -13.367, 16.333], [-8.542, -10.127, 20.04], [-8.968, -7.503, 18.559], [-6.783, -7.981, 16.24], [-11.217, -6.233, 20.4], [-10.909, -3.516, 18.433], [-8.727, -4.605, 16.292], [-6.572, -6.368, 20.409], [-6.386, -3.744, 18.494], [-3.87, -5.122, 16.441], [0.016, 0.017, 13.975], [-2.47, -1.165, 13.91], [-0.921, -4.722, 13.931], [0.688, -8.285, 13.964], [-5.029, -2.365, 13.925], [-3.423, -5.894, 13.931], [-1.823, -9.486, 13.939], [-7.527, -3.587, 13.968], [-5.931, -7.083, 13.904], [-4.322, -10.636, 13.956], [-6.371, -9.484, 12.624], [0.243, -10.637, 12.627], [-0.432, -2.358, 12.615], [1.122, -5.926, 12.592], [-4.561, 0.007, 12.624], [-2.958, -3.534, 12.615], [-1.368, -7.11, 12.637], [-7.077, -1.177, 12.636], [-5.477, -4.724, 12.608], [-3.871, -8.286, 12.633], [-5.922, -7.102, 11.202], [0.683, -8.285, 11.202], [2.278, -11.836, 11.202], [-7.517, -3.551, 11.202], [-1.822, -9.469, 11.202], [-2.506, -1.184, 11.202], [-0.911, -4.734, 11.202], [-4.328, -10.652, 11.202], [-5.011, -2.367, 11.202], [-3.417, -5.918, 11.202], [-5.467, -4.734, 9.724], [1.139, -5.918, 9.724], [-6.378, -9.469, 9.724], [-7.061, -1.184, 9.724], [-1.367, -7.102, 9.724], [0.228, -10.652, 9.724], [-0.456, -2.367, 9.724], [-3.872, -8.285, 9.724], [-2.278, -11.836, 9.724], [-2.961, -3.551, 9.724], [-5.011, -2.367, 8.235], [-7.517, -3.551, 8.235], [-5.922, -7.102, 8.235], [-4.328, -10.652, 8.235], [-0.911, -4.734, 8.235], [0.683, -8.285, 8.235], [0.0, 0.0, 8.235], [-3.417, -5.918, 8.235], [-1.822, -9.469, 8.235], [-2.506, -1.184, 8.235], [-4.556, 0.0, 7.0], [-7.061, -1.184, 7.0], [-5.467, -4.734, 7.0], [-3.872, -8.285, 7.0], [-0.456, -2.367, 7.0], [1.139, -5.918, 7.0], [-6.378, -9.469, 7.0], [-2.961, -3.551, 7.0], [-1.367, -7.102, 7.0], [0.228, -10.652, 7.0]]}, "structure_after_dft": {"cell_A": [[-9.111, 0.0, 0.0], [2.278, -11.836, 0.0], [0.0, 0.0, 27.409]], "symbols": ["I", "Pb", "I", "I", "Pb", "I", "I", "Pb", "I", "I", "Pb", "I", "I", "Pb", "I", "I", "Pb", "I", "Pt", "Pt", "Pt", "Pt", "Pt", "Pt", "Pt", "Pt", "Pt", "Pt", "Pt", "Pt", "Pt", "Pt", "Pt", "Pt", "Pt", "Pt", "Pt", "Pt", "Pt", "Pt", "Pt", "Pt", "Pt", "Pt", "Pt", "Pt", "Pt", "Pt", "Pt", "Pt", "Pt", "Pt", "Pt", "Pt", "Pt", "Pt", "Pt", "Pt", "Pt", "Pt", "Pt", "Pt", "Pt", "Pt", "Pt", "Pt", "Pt", "Pt", "Pt", "Pt", "Pt", "Pt", "Pt", "Pt", "Pt", "Pt", "Pt", "Pt"], "positions_A": [[-10.969, -14.278, 20.332], [-10.937, -11.575, 18.521], [-8.696, -12.85, 16.441], [-13.229, -10.327, 20.27], [-13.506, -7.794, 18.533], [-11.174, -9.057, 16.496], [-6.233, -14.03, 19.842], [-5.598, -11.097, 16.234], [-3.436, -13.481, 16.301], [-8.493, -10.114, 19.805], [-9.042, -7.443, 18.417], [-6.874, -8.101, 16.147], [-11.365, -6.319, 20.308], [-10.915, -3.558, 18.305], [-8.691, -4.602, 16.228], [-6.668, -6.459, 20.384], [-6.333, -3.834, 18.474], [-3.851, -5.259, 16.417], [0.037, 0.03, 13.92], [-2.47, -1.175, 13.89], [-0.927, -4.723, 13.894], [0.681, -8.289, 13.907], [-5.024, -2.362, 13.881], [-3.416, -5.899, 13.902], [-1.825, -9.465, 13.912], [-7.523, -3.563, 13.909], [-5.921, -7.091, 13.877], [-4.322, -10.622, 13.904], [-6.373, -9.476, 12.582], [0.233, -10.649, 12.622], [-0.435, -2.352, 12.607], [1.126, -5.92, 12.588], [-4.552, 0.014, 12.617], [-2.957, -3.538, 12.609], [-1.366, -7.104, 12.622], [-7.061, -1.166, 12.603], [-5.472, -4.734, 12.602], [-3.865, -8.28, 12.607], [-5.922, -7.102, 11.171], [0.683, -8.285, 11.171], [2.278, -11.836, 11.171], [-7.517, -3.551, 11.171], [-1.822, -9.469, 11.171], [-2.506, -1.184, 11.171], [-0.911, -4.734, 11.171], [-4.328, -10.652, 11.171], [-5.011, -2.367, 11.171], [-3.417, -5.918, 11.171], [-5.467, -4.734, 9.783], [1.139, -5.918, 9.783], [-6.378, -9.469, 9.783], [-7.061, -1.184, 9.783], [-1.367, -7.102, 9.783], [0.228, -10.652, 9.783], [-0.456, -2.367, 9.783], [-3.872, -8.285, 9.783], [-2.278, -11.836, 9.783], [-2.961, -3.551, 9.783], [-5.011, -2.367, 8.284], [-7.517, -3.551, 8.284], [-5.922, -7.102, 8.284], [-4.328, -10.652, 8.284], [-0.911, -4.734, 8.284], [0.683, -8.285, 8.284], [0.0, 0.0, 8.284], [-3.417, -5.918, 8.284], [-1.822, -9.469, 8.284], [-2.506, -1.184, 8.284], [-4.556, 0.0, 7.076], [-7.061, -1.184, 7.076], [-5.467, -4.734, 7.076], [-3.872, -8.285, 7.076], [-0.456, -2.367, 7.076], [1.139, -5.918, 7.076], [-6.378, -9.469, 7.076], [-2.961, -3.551, 7.076], [-1.367, -7.102, 7.076], [0.228, -10.652, 7.076]]}}, {"contact_thickness": "7 planes", "contact_strains": [0.0052, -0.0151], "area_A2": 107.84, "weight": 0.5, "values": {"electron_barrier_eV": 0.744, "hole_barrier_eV": 1.71, "work_function_of_slab_underside_eV": 5.338, "vacuum_level_change_on_adding_sheet_eV": -0.476, "rigid_work_of_separation_J_per_m2": 1.312, "spacing_between_outer_planes_A": 2.485}, "largest_force_eV_per_A": 0.021, "structure_from_learned_potential": {"cell_A": [[-9.111, 0.0, 0.0], [2.278, -11.836, 0.0], [0.0, 0.0, 28.816]], "symbols": ["I", "Pb", "I", "I", "Pb", "I", "I", "Pb", "I", "I", "Pb", "I", "I", "Pb", "I", "I", "Pb", "I", "Pt", "Pt", "Pt", "Pt", "Pt", "Pt", "Pt", "Pt", "Pt", "Pt", "Pt", "Pt", "Pt", "Pt", "Pt", "Pt", "Pt", "Pt", "Pt", "Pt", "Pt", "Pt", "Pt", "Pt", "Pt", "Pt", "Pt", "Pt", "Pt", "Pt", "Pt", "Pt", "Pt", "Pt", "Pt", "Pt", "Pt", "Pt", "Pt", "Pt", "Pt", "Pt", "Pt", "Pt", "Pt", "Pt", "Pt", "Pt", "Pt", "Pt", "Pt", "Pt", "Pt", "Pt", "Pt", "Pt", "Pt", "Pt", "Pt", "Pt", "Pt", "Pt", "Pt", "Pt", "Pt", "Pt", "Pt", "Pt", "Pt", "Pt"], "positions_A": [[-8.767, -15.16, 21.395], [-8.188, -12.177, 17.667], [-5.952, -14.512, 17.728], [-11.076, -11.284, 21.46], [-11.47, -8.672, 19.943], [-9.236, -9.121, 17.667], [-4.384, -15.388, 21.789], [-4.354, -12.685, 20.018], [-2.11, -13.998, 17.877], [-6.758, -11.456, 21.575], [-6.776, -8.799, 19.97], [-4.52, -10.164, 17.924], [-9.082, -7.522, 21.802], [-8.895, -4.902, 19.886], [-6.376, -6.265, 17.839], [-4.566, -7.385, 21.816], [-4.307, -4.68, 19.849], [-2.137, -5.794, 17.708], [0.008, 0.012, 15.348], [-2.495, -1.172, 15.36], [-0.922, -4.764, 15.353], [0.672, -8.263, 15.287], [-4.983, -2.344, 15.304], [-3.428, -5.901, 15.316], [-1.816, -9.469, 15.348], [-7.533, -3.552, 15.32], [-5.927, -7.078, 15.321], [-4.325, -10.673, 15.328], [-6.375, -9.47, 14.063], [0.237, -10.668, 14.053], [-0.471, -2.361, 14.06], [1.129, -5.905, 14.033], [-4.538, 0.016, 14.051], [-2.94, -3.538, 14.043], [-1.388, -7.109, 14.019], [-7.068, -1.177, 14.048], [-5.465, -4.713, 14.042], [-3.875, -8.293, 14.065], [-5.922, -7.102, 12.585], [0.683, -8.285, 12.585], [2.278, -11.836, 12.585], [-7.517, -3.551, 12.585], [-1.822, -9.469, 12.585], [-2.506, -1.184, 12.585], [-0.911, -4.734, 12.585], [-4.328, -10.652, 12.585], [-5.011, -2.367, 12.585], [-3.417, -5.918, 12.585], [-5.467, -4.734, 11.151], [1.139, -5.918, 11.151], [-6.378, -9.469, 11.151], [-7.061, -1.184, 11.151], [-1.367, -7.102, 11.151], [0.228, -10.652, 11.151], [-0.456, -2.367, 11.151], [-3.872, -8.285, 11.151], [-2.278, -11.836, 11.151], [-2.961, -3.551, 11.151], [-5.011, -2.367, 9.737], [-7.517, -3.551, 9.737], [-5.922, -7.102, 9.737], [-4.328, -10.652, 9.737], [-0.911, -4.734, 9.737], [0.683, -8.285, 9.737], [0.0, 0.0, 9.737], [-3.417, -5.918, 9.737], [-1.822, -9.469, 9.737], [-2.506, -1.184, 9.737], [-4.556, 0.0, 8.214], [-7.061, -1.184, 8.214], [-5.467, -4.734, 8.214], [-3.872, -8.285, 8.214], [-0.456, -2.367, 8.214], [1.139, -5.918, 8.214], [-6.378, -9.469, 8.214], [-2.961, -3.551, 8.214], [-1.367, -7.102, 8.214], [0.228, -10.652, 8.214], [-1.822, -9.469, 7.0], [-4.328, -10.652, 7.0], [-5.011, -2.367, 7.0], [-3.417, -5.918, 7.0], [0.0, 0.0, 7.0], [-7.517, -3.551, 7.0], [-5.922, -7.102, 7.0], [-2.506, -1.184, 7.0], [-0.911, -4.734, 7.0], [0.683, -8.285, 7.0]]}, "structure_after_dft": {"cell_A": [[-9.111, 0.0, 0.0], [2.278, -11.836, 0.0], [0.0, 0.0, 28.816]], "symbols": ["I", "Pb", "I", "I", "Pb", "I", "I", "Pb", "I", "I", "Pb", "I", "I", "Pb", "I", "I", "Pb", "I", "Pt", "Pt", "Pt", "Pt", "Pt", "Pt", "Pt", "Pt", "Pt", "Pt", "Pt", "Pt", "Pt", "Pt", "Pt", "Pt", "Pt", "Pt", "Pt", "Pt", "Pt", "Pt", "Pt", "Pt", "Pt", "Pt", "Pt", "Pt", "Pt", "Pt", "Pt", "Pt", "Pt", "Pt", "Pt", "Pt", "Pt", "Pt", "Pt", "Pt", "Pt", "Pt", "Pt", "Pt", "Pt", "Pt", "Pt", "Pt", "Pt", "Pt", "Pt", "Pt", "Pt", "Pt", "Pt", "Pt", "Pt", "Pt", "Pt", "Pt", "Pt", "Pt", "Pt", "Pt", "Pt", "Pt", "Pt", "Pt", "Pt", "Pt"], "positions_A": [[-8.753, -15.19, 21.278], [-8.116, -12.25, 17.627], [-5.944, -14.63, 17.719], [-11.017, -11.299, 21.287], [-11.516, -8.64, 19.876], [-9.341, -9.236, 17.587], [-4.394, -15.424, 21.742], [-4.328, -12.733, 19.926], [-2.072, -13.984, 17.842], [-6.663, -11.482, 21.601], [-6.866, -8.892, 19.925], [-4.545, -10.202, 17.899], [-9.141, -7.611, 21.804], [-8.871, -4.983, 19.876], [-6.354, -6.379, 17.812], [-4.71, -7.429, 21.728], [-4.323, -4.696, 19.731], [-2.126, -5.787, 17.661], [0.018, 0.032, 15.296], [-2.479, -1.154, 15.31], [-0.912, -4.75, 15.254], [0.688, -8.281, 15.236], [-4.991, -2.355, 15.265], [-3.415, -5.908, 15.244], [-1.806, -9.48, 15.26], [-7.538, -3.532, 15.262], [-5.925, -7.064, 15.269], [-4.322, -10.644, 15.283], [-6.364, -9.465, 14.019], [0.246, -10.67, 13.99], [-0.46, -2.337, 14.011], [1.14, -5.911, 14.002], [-4.548, -0.002, 14.026], [-2.945, -3.523, 14.022], [-1.374, -7.108, 13.994], [-7.064, -1.169, 14.02], [-5.466, -4.713, 14.015], [-3.874, -8.289, 14.028], [-5.922, -7.102, 12.561], [0.683, -8.285, 12.561], [2.278, -11.836, 12.561], [-7.517, -3.551, 12.561], [-1.822, -9.469, 12.561], [-2.506, -1.184, 12.561], [-0.911, -4.734, 12.561], [-4.328, -10.652, 12.561], [-5.011, -2.367, 12.561], [-3.417, -5.918, 12.561], [-5.467, -4.734, 11.157], [1.139, -5.918, 11.157], [-6.378, -9.469, 11.157], [-7.061, -1.184, 11.157], [-1.367, -7.102, 11.157], [0.228, -10.652, 11.157], [-0.456, -2.367, 11.157], [-3.872, -8.285, 11.157], [-2.278, -11.836, 11.157], [-2.961, -3.551, 11.157], [-5.011, -2.367, 9.78], [-7.517, -3.551, 9.78], [-5.922, -7.102, 9.78], [-4.328, -10.652, 9.78], [-0.911, -4.734, 9.78], [0.683, -8.285, 9.78], [0.0, 0.0, 9.78], [-3.417, -5.918, 9.78], [-1.822, -9.469, 9.78], [-2.506, -1.184, 9.78], [-4.556, 0.0, 8.278], [-7.061, -1.184, 8.278], [-5.467, -4.734, 8.278], [-3.872, -8.285, 8.278], [-0.456, -2.367, 8.278], [1.139, -5.918, 8.278], [-6.378, -9.469, 8.278], [-2.961, -3.551, 8.278], [-1.367, -7.102, 8.278], [0.228, -10.652, 8.278], [-1.822, -9.469, 7.071], [-4.328, -10.652, 7.071], [-5.011, -2.367, 7.071], [-3.417, -5.918, 7.071], [0.0, 0.0, 7.071], [-7.517, -3.551, 7.071], [-5.922, -7.102, 7.071], [-2.506, -1.184, 7.071], [-0.911, -4.734, 7.071], [0.683, -8.285, 7.071]]}}], "notes_on_the_results": {"notes": ["a bond in the sheet has changed by over 10%, so the barriers only say where the free sheet's edges would lie"]}, "run_times": ["starting structure from the learned potential PET-MAD, 2 runs (78 to 88 atoms): 111 to 123 s each on 16 vCPUs (AMD EPYC).", "r²SCAN+rVV10 relaxation in our DFT code, 2 runs (78 to 88 atoms): 589 to 895 s each on 16 vCPUs (AMD EPYC).", "r²SCAN+rVV10 single point in our DFT code, 2 runs (78 to 88 atoms): 201 to 230 s each on 60 vCPUs (Intel Xeon).", "r²SCAN+rVV10 single points on the whole and its two parts in our DFT code, 2 runs (78 to 88 atoms): 220 to 296 s each on 16 vCPUs (AMD EPYC).", "single point in r²SCAN+rVV10, in our DFT code, 2 runs (60 to 70 atoms): 232 to 302 s each on 16 vCPUs (AMD EPYC, Intel Xeon).", "HSE06 run on the free sheet of PbI₂ for its spin–orbit shifts, without the coupling, started from r²SCAN, in our DFT code (3 atoms): 760 s on 16 vCPUs (Intel Xeon).", "HSE06 run on the free sheet of PbI₂ for its spin–orbit shifts, with the coupling, started from r²SCAN, in our DFT code (3 atoms): 3,174 s on 16 vCPUs (Intel Xeon)."]}